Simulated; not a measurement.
{"formula": "RbPaAt6", "space_group": "C2/m", "property": "relaxed structure and formation energy", "method": {"name": "r²SCAN+rVV10", "program": "dft", "known_error": "On compounds of Pa to Cm in our tests, with or without rVV10, it missed over 50 measured formation enthalpies by 0.07 to 0.08 eV per atom and 147 volumes by 2.2% on average."}, "notes": ["The values with spin–orbit coupling rest on a further run, with no atom moved. All the others leave it out. With Pa to Cm we haven't tested the coupling's effect on the formation energy against measurement, and it can differ much between functionals and between programs.", "The hull is built from a list of measured and predicted phases of these elements, in the same method. Most of those were relaxed by a learned potential and then loosely by DFT, which in a few left the potential's cell as it was.", "A label such as At1 counts that element's sites, in the structure's order.", "Nearly all the compounds of At from which the hull is built are copies of like elements' compounds, so a missing competing phase is likelier than usual.", "Few compounds of Pa have been made, so a missing competing phase is likelier than usual.", "Spin–orbit coupling, left out unless a result names it, is strong in At. In our r²SCAN tests it raised four astatides' formation energies by 0.2 eV per At atom, lowered KAtF₄'s by as much, and narrowed the astatides' gaps by up to 0.9 eV."], "caution": "Some of these results are doubtful; see the notes after them.", "values": {"formation_energy_eV_per_atom": -0.945, "energy_above_hull_meV_per_atom": 5, "band_gap_eV": 1.06, "gap_is_direct": false, "least_direct_gap_eV": 1.07, "density_g_per_cm3": 6.49, "volume_Å3_per_atom": 50.38, "magnetic_order": "none", "formation_energy_with_spin_orbit_eV_per_atom": -0.868, "band_gap_with_spin_orbit_eV": 0.97, "least_direct_gap_with_spin_orbit_eV": 0.97, "dimensions_of_bonding": 2, "is_polar": false, "nearest_neighbours_Å": {"Pa–At": 3.02, "Rb–At": 3.77}, "neighbours": {"Rb": "10 At (2 at 3.77, 4 at 4.05 and 4 at 4.48 Å) [2 more At at 4.62 Å]", "Pa": "6 At (2 at 3.02 and 4 at 3.03 Å) [PaAt₆ octahedron]", "At1": "1 Pa at 3.02 Å and 1 Rb at 3.77 Å", "At2": "1 Pa at 3.03 Å and 2 Rb at 4.05 and 4.48 Å"}, "lowest_mixture_of_other_formulas": [{"formula": "Rb2PaAt6", "space_group": "Fm-3m", "share_of_atoms": 0.45, "formation_energy_eV_per_atom": -1.174, "structure_is_by_analogy": true}, {"formula": "PaAt5", "space_group": "C2/m", "share_of_atoms": 0.45, "formation_energy_eV_per_atom": -0.76, "structure_is_by_analogy": true}, {"formula": "RbAt3", "space_group": "Pnma", "share_of_atoms": 0.1, "formation_energy_eV_per_atom": -0.794, "structure_is_by_analogy": true}], "energy_above_that_mixture_meV_per_atom": 5}, "structure": {"cell": {"a": 9.24, "b": 12.097, "c": 7.441, "beta": 104.24}, "sites": [["Rb", "2a", 0, 0, 0], ["Pa", "2d", 0, 0.5, 0.5], ["At", "4i", 0.2152, 0, 0.63], ["At", "8j", 0.1258, 0.3226, 0.7831]], "relaxed_in": "r²SCAN+rVV10", "before_relaxation": {"source": "a guess, made by putting other elements into another crystal's structure, with its cell estimated from like compounds, by learned potentials and a fit to DFT's volumes", "space_group": "C2/m", "cell": {"a": 9.373, "b": 12.344, "c": 7.658, "beta": 106.77}, "sites": [["Rb", "2a", 0, 0, 0], ["Pa", "2d", 0, 0.5, 0.5], ["At", "4i", 0.2662, 0, 0.7413], ["At", "8j", 0.2002, 0.3425, 0.729]]}}, "notes_on_the_results": {"notes": ["DFT reaches this structure both by itself and after a learned potential has taken the relaxation's first steps. No distortion of lower symmetry was looked for, except any that an order of spins or orbitals brings, so the crystal may be unstable against one.", "The crystal's relaxation moved far from the starting structure.", "The strongest bonds, judged by their lengths, form layers, and the shortest contact between those is At–At at 3.89 Å.", "The formation energy is relative to bcc Rb, tetragonal Pa and solid At₂ (a calculated form, as the solid has never been made).", "Astatine and protactinium have no stable isotopes, so this crystal is radioactive.", "No moments survive from a start with parallel spins.", "The band gap is indirect, from Γ to the zone-boundary point k = (0, 1, 0.5). The least direct gap lies at Γ. Here k is in the reciprocal axes of the conventional cell.", "Spin–orbit coupling changes the gap by at most a third, and on average narrows the direct gaps by under a third of the least one, so the bands are taken not to be inverted by it.", "At its size, the gap in r²SCAN+rVV10 is typically 20 to 40% too narrow, by our tests, and can be under half the real one."]}, "run_times": {"relaxation_and_ground_state": ["The learned potential PET-MAD, first guess at the structure, which DFT may not use (8 atoms): 9 s on 4 vCPUs (AMD EPYC).", "r²SCAN+rVV10 single point, 3 runs (8 atoms): from 37 s (18 k-points) to 1.7 min (3×3×3 k-mesh, spin-polarised) on 4 vCPUs (Intel Xeon), summing to 3.9 min.", "r²SCAN+rVV10 relaxation, unconverged, 3 runs (8 atoms): from 4.4 min (3×3×3 k-mesh, 31 steps) to 8.8 min (96 k-points, 30 steps) on 16 vCPUs (Intel Xeon), summing to 19 min.", "r²SCAN+rVV10 relaxation, 3 runs (8 atoms): from 26 s (3×3×3 k-mesh, 2 steps) to 2.0 min (3×3×3 k-mesh, 14 steps) on 16 vCPUs (Intel Xeon), summing to 3.1 min.", "r²SCAN+rVV10 relaxation, 2 runs (8 atoms, 18 k-points): 3.5 min (6 steps) and 15 min (28 steps) on 4 vCPUs (Intel Xeon).", "r²SCAN+rVV10 single point with band energies (8 atoms, 3×3×3 k-mesh, bands at 67 k-points): 40 s on 16 vCPUs (Intel Xeon).", "r²SCAN+rVV10 single point with band energies (8 atoms, 3×3×3 k-mesh, bands at 20 k-points): 57 s on 4 vCPUs (Intel Xeon).", "r²SCAN+rVV10+SOC single point with band energies, 2 runs (8 atoms, 18 k-points): 80 s (bands at 12 k-points) and 15 min (with a search for the band edges over many further k-points) on 16 vCPUs (Intel Xeon).", "Together these used 12 vCPU-hours."]}}